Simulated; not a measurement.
{"formula": "NaBaGaS3", "space_group": "Pnma", "property": "band gap", "method": {"name": "HSE06, without phonons or spin–orbit coupling, but for the values that name the coupling", "program": "dft", "known_error": "In our tests on 150 semiconductors to which it gave 1 to 4 eV, HSE06 missed the measured gap by 0.3 eV on average, and was up to about 1 eV too narrow in ionic ones."}, "structure": {"cell": {"a": 19.627, "b": 8.877, "c": 6.944}, "sites": [["Na", "4a", 0, 0, 0], ["Na", "4c", 0.1124, 0.25, 0.2179], ["Ba", "8d", 0.1679, 0.5094, 0.704], ["Ga", "4c", 0.3129, 0.25, 0.7257], ["Ga", "4c", 0.4616, 0.25, 0.8839], ["S", "4c", 0.0593, 0.25, 0.7821], ["S", "4c", 0.2388, 0.25, 0.9741], ["S", "4c", 0.2502, 0.25, 0.4584], ["S", "4c", 0.4574, 0.25, 0.2068], ["S", "8d", 0.1101, 0.5569, 0.2603]], "relaxed_in": "r²SCAN", "starting_structure": "a measured one from the Crystallography Open Database"}, "values": {"band_gap_eV": 3.56, "gap_type": "direct", "valence_top_at": "Γ", "conduction_bottom_at": "Γ", "least_direct_gap_eV": 3.56, "band_gap_with_spin_orbit_eV": 3.55}, "ground_state": {"method": "r²SCAN", "program": "dft", "energy_above_hull_meV_per_atom": 0, "band_gap_eV": 2.99, "magnetic_order": "none"}, "notes_on_the_results": {"notes": ["The gap with spin–orbit coupling is HSE06's, less the 0.01 eV that the coupling takes from the gap in r²SCAN on this structure."]}, "run_times": {"this_property": ["HSE06 single point with band energies (48 atoms, 4 k-points, bands at 4 k-points): 35 s on 32 vCPUs (AMD EPYC).", "r²SCAN+SOC single point with band energies (48 atoms, 8 k-points, with a search for the band edges over many further k-points): 61 s on 16 vCPUs (AMD EPYC).", "Together these used 35 vCPU-minutes.", "Of these, the runs added for a study of the band edges with spin–orbit coupling (methods run: r²SCAN+SOC) used 16 vCPU-minutes.", "A calculation may also rest on runs that weren't added for it."]}}